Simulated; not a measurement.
{"formula": "BaYCuCoO5", "space_group": "P4mm", "property": "relaxed structure and formation energy", "method": {"name": "r²SCAN+U (U = 2.3 eV on Co)", "program": "dft", "known_error": "On oxides and halides with a U in our tests, it missed measured formation enthalpies by 0.03 eV per atom and volumes by 1% on average. Its competing phases and elements may have used any of our builds. Put on one zero, their energies agreed within 0.13 meV per atom in nine of ten, but about one magnetic run in fifty ended in another state."}, "notes": ["A learned potential took the relaxation's first steps, and DFT finished it. No distortion of lower symmetry was looked for, except any that an order of spins or orbitals brings, so the crystal may be unstable against one.", "The hull is built from a list of measured and predicted phases of these elements, in the same method. Most of those were relaxed by a learned potential and then loosely by DFT, which in a few left the potential's cell as it was.", "The energies of the metals with a U, and of O₂, F₂ and Cl₂, each have a shift that is fitted to measured formation enthalpies.", "A label such as O1 counts that element's sites, in the structure's order.", "The relaxed crystal is itself among the listed phases, one from the Materials Project.", "r²SCAN binds monovalent Cu in oxides too weakly against divalent Cu and the metal, by about 0.1 eV for each Cu atom in our test against measurement. So it makes Cu₂O unstable against CuO and Cu, though the real one is stable.", "Its gap is called direct or indirect in the zone of the magnetic cell, which is twice as large as the crystal's primitive cell and folds its bands.", "r²SCAN+U can choose the wrong magnetic order, or give one to a crystal that really has none."], "caution": "Some of these results are doubtful; see the notes after them.", "values": {"formation_energy_eV_per_atom": -2.33, "energy_above_hull_meV_per_atom": 1, "band_gap_eV": 0.43, "gap_is_direct": false, "least_direct_gap_eV": 1.21, "density_g_per_cm3": 6.25, "volume_Å3_per_atom": 12.66, "magnetic_order": "antiferromagnetic", "kind_of_order_is_decided_in_this_method": true, "net_moment_μB_per_formula_unit": 0.0, "dimensions_of_bonding": 3, "is_polar": true, "nearest_neighbours_Å": {"Co–O": 1.78, "Cu–O": 1.94, "Y–O": 2.35, "Ba–O": 2.75}, "neighbours": {"Ba": "12 O (4 at 2.75, 4 at 2.90 and 4 at 3.27 Å) [distorted BaO₁₂ cuboctahedron]", "Y": "8 O (4 at 2.35 and 4 at 2.44 Å) [YO₈ cube]", "Cu": "5 O (4 at 1.94 and 1 at 2.34 Å) [CuO₅ square pyramid]", "Co": "5 O (1 at 1.78 and 4 at 2.00 Å) [CoO₅ square pyramid]", "O1": "1 Co at 1.78 Å, 1 Cu at 2.34 Å (Co–O–Cu 180°) and 4 Ba at 2.75 Å", "O2": "2 Cu at 1.94 Å (171° apart), 2 Y at 2.44 Å and 2 Ba at 2.90 Å", "O3": "2 Co at 2.00 Å (150° apart), 2 Y at 2.35 Å and 2 Ba at 3.27 Å"}, "shortest_distances_of_other_pairs_Å": {"Y–Cu": 3.19, "Y–Co": 3.31, "Ba–Cu": 3.39, "Ba–Co": 3.45, "Cu–Co": 3.5, "Ba–Y": 3.65, "Ba–Ba": 3.87, "Y–Y": 3.87, "Cu–Cu": 3.87, "Co–Co": 3.87}, "lowest_mixture_of_other_formulas": [{"formula": "Ba2YCu4O8", "space_group": "Cmmm", "share_of_atoms": 0.385, "formation_energy_eV_per_atom": -1.978, "structure_is_from": "the Materials Project"}, {"formula": "Ba6Y2Co4O15", "space_group": "P2/c", "share_of_atoms": 0.231, "formation_energy_eV_per_atom": -2.565, "structure_is_from": "the Materials Project"}, {"formula": "Co3O4", "space_group": "Fd-3m", "share_of_atoms": 0.179, "formation_energy_eV_per_atom": -1.309, "structure_is_from": "the Materials Project"}, {"formula": "Y2O3", "space_group": "Ia-3", "share_of_atoms": 0.128, "formation_energy_eV_per_atom": -3.96, "structure_is_from": "the Materials Project"}, {"formula": "BaY2CuO5", "space_group": "Pnma", "share_of_atoms": 0.077, "formation_energy_eV_per_atom": -3.069, "structure_is_from": "the Materials Project"}], "energy_above_that_mixture_meV_per_atom": 1}, "structure": {"cell": {"a": 3.866, "c": 7.622}, "sites": [["Ba", "1a", 0, 0, 0], ["Y", "1a", 0, 0, 0.4782], ["Cu", "1b", 0.5, 0.5, 0.2634], ["Co", "1b", 0.5, 0.5, 0.7228], ["O", "1b", 0.5, 0.5, 0.9567], ["O", "2c", 0.5, 0, 0.2835], ["O", "2c", 0.5, 0, 0.6543]], "relaxed_in": "r²SCAN+U (U = 2.3 eV on Co)", "before_relaxation": {"source": "a calculated one from the Alexandria database", "space_group": "P4mm", "cell": {"a": 3.905, "c": 7.801}, "sites": [["Ba", "1a", 0, 0, 0], ["Y", "1a", 0, 0, 0.4758], ["Cu", "1b", 0.5, 0.5, 0.2592], ["Co", "1b", 0.5, 0.5, 0.716], ["O", "1b", 0.5, 0.5, 0.9452], ["O", "2c", 0.5, 0, 0.2769], ["O", "2c", 0.5, 0, 0.6431]]}}, "notes_on_the_results": {"notes": ["One compound that might be among its lowest competing phases, Cu₅Co₁₉O₃₂ (structure by analogy, space group R3m, with 56 atoms in its primitive cell), went uncalculated, so the energy above the hull may be too low.", "Through its 12 O, Ba shares faces with 4 Ba, 2 Y, 4 Cu and 4 Co, and corners with 4 Ba and 8 Y. Through its 8 O, Y shares faces with 2 Ba, edges with 4 Y, 4 Cu and 4 Co, and corners with 8 Ba. Through its 5 O, Cu shares faces with 4 Ba, edges with 4 Y, and corners with 4 Cu (Cu–O–Cu 171°) and 1 Co. Through its 5 O, Co shares faces with 4 Ba, edges with 4 Y, and corners with 1 Cu and 4 Co (Co–O–Co 150°).", "The formation energy is relative to bcc Ba, hcp Y (ferromagnetic in r²SCAN, unlike the real metal; the moments lower that metal by about 40 meV per Y atom), fcc Cu, Co's fitted energy and O₂'s fitted energy.", "Another structure of this formula, one from the Materials Project in space group P4/nmm, lies 7 meV per atom above the crystal.", "Occupations of the d shells' natural orbitals, out of 1 for each spin, with U = 2.3 eV on Co: Co, majority 1.00 × 3, 0.98 × 2 and minority 1.00, 0.39, 0.23, 0.22 × 2.", "The electrons with a U may settle in several states, and this is the lowest that a search found in this cell.", "The crystal has moments on Cu, which has no U, and in our tests on such compounds the gap in r²SCAN+U was typically a third of HSE06's."]}, "run_times": {"relaxation_and_ground_state": ["The learned potential PET-OMat, first guess at the structure, which DFT may not use (9 atoms): 8 s on 4 vCPUs (AMD EPYC).", "r²SCAN+U single point, 19 runs: from 17 s (9 atoms, 216 k-points, light settings) to 79 s (18 atoms, 108 k-points, spin-polarised, light settings) on 4 vCPUs (AMD EPYC), summing to 12 min.", "r²SCAN+U single point, 5 runs (18 atoms, spin-polarised): from 20 s (144 k-points, light settings) to 38 s (245 k-points) on 16 vCPUs (AMD EPYC), summing to 2.1 min.", "r²SCAN+U search for the lowest filling of the orbitals, 2 runs (spin-polarised, light settings): 16 s (18 atoms, 16 k-points) and 40 s (9 atoms, 32 k-points) on 4 vCPUs (AMD EPYC).", "r²SCAN+U relaxation, 4 runs (spin-polarised, 7 steps): from 32 s (9 atoms, 384 k-points) to 35 s (18 atoms, 96 k-points) on 16 vCPUs (AMD EPYC), summing to 2.2 min.", "r²SCAN+U relaxation (9 atoms, 384 k-points, 7 steps): 53 s on 4 vCPUs (AMD EPYC).", "r²SCAN+U single point with band energies, 2 runs (18 atoms, 200 k-points, spin-polarised): 30 s (bands at 24 k-points) and 41 s (bands at 62 k-points) on 16 vCPUs (AMD EPYC).", "Together these used 2.4 vCPU-hours."]}}